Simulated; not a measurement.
{"formula": "BaSrZnAs2", "space_group": "Cmc2_1", "property": "dielectric response", "method": {"name": "r²SCAN perturbation theory for the field, and r²SCAN+rVV10 finite displacements for the vibrations, at 0 K", "program": "dft", "known_error": "In our tests against measurements, in r²SCAN, electronic permittivities of main-group and closed-shell compounds were typically 4% too high (65 crystals), and static ones under 20 were 4% off (85, mostly measured at room temperature)."}, "notes": ["In our tests on crystals that have gaps under 1.5 eV and no Pb or Bi, the electronic permittivity was up to 40% off.", "The indices and the reflectance, at normal incidence, hold well below the gap and above the vibrations, and the polarisability is by Clausius and Mossotti's relation. A single permittivity is a mean over directions, and the single index and the reflectance follow from the mean electronic permittivity. The principal indices are listed lowest first, and the birefringence is their spread.", "Tensors have x along a and y in the plane of a and b, and a Born tensor is that of the atom at its site's listed position, with a row for each direction of the field. An element's sites are numbered in the structure's order.", "The listed frequencies are harmonic, at Γ and transverse, with each degenerate set given once. Stability away from Γ wasn't calculated.", "The static permittivity is for a cell that keeps its shape, so it leaves out any part from a piezoelectric strain."], "caution": "Some of these results are doubtful; see the notes after them.", "values": {"static_permittivity": 17.3, "electronic_permittivity": 9.48, "ionic_permittivity": 7.78, "refractive_index": 3.08, "principal_refractive_indices": [3.057, 3.085, 3.093], "birefringence": 0.036, "reflectance_below_the_gap": 0.26, "electronic_polarisability_Å3_per_formula_unit": 25.0, "static_permittivity_tensor": [[15.6, 0, 0], [0, 18.2, 0], [0, 0, 18.0]], "electronic_permittivity_tensor": [[9.57, 0, 0], [0, 9.34, 0], [0, 0, 9.52]], "born_charges_e": [{"site": "Ba", "mean": 2.62, "tensor": [[2.24, 0, 0], [0, 3.58, 0.7], [0, 0.69, 2.04]]}, {"site": "Sr", "mean": 1.99, "tensor": [[2.21, 0, 0], [0, 1.33, 0.08], [0, 0.13, 2.43]]}, {"site": "Zn", "mean": 1.81, "tensor": [[2.13, 0, 0], [0, 1.5, 0.13], [0, -0.27, 1.8]]}, {"site": "As1", "mean": -3.19, "tensor": [[-3.49, 0, 0], [0, -3.22, 0.12], [0, 0.03, -2.87]]}, {"site": "As2", "mean": -3.23, "tensor": [[-3.1, 0, 0], [0, -3.19, -0.51], [0, -0.13, -3.4]]}], "infrared_active_frequencies_cm-1": [65, 71, 73, 74, 82, 92, 92, 112, 113, 118, 124, 142, 144, 156, 156, 158, 164, 166, 173, 178, 182, 191], "permittivity_that_each_adds": [0.0, 0.24, 0.08, 0.22, 0.46, 0.01, 0.31, 0.06, 1.46, 0.38, 0.17, 0.63, 0.1, 0.15, 0.37, 0.64, 1.66, 0.05, 0.53, 0.2, 0.05, 0.02], "other_optical_frequencies_cm-1": [62, 95, 122, 144, 176], "highest_polar_longitudinal_frequency_cm-1": 209}, "structure": {"cell": {"a": 4.407, "b": 17.105, "c": 7.53}, "sites": [["Ba", "4a", 0, 0.2059, 0], ["Sr", "4a", 0, 0.0292, 0.3151], ["Zn", "4a", 0, 0.4111, 0.1651], ["As", "4a", 0, 0.1594, 0.5867], ["As", "4a", 0, 0.4416, 0.5227]], "relaxed_in": "r²SCAN+rVV10", "starting_structure": "a guess, made by putting other elements into another crystal's structure, and relaxing or resizing it with learned potentials"}, "ground_state": {"method": "r²SCAN+rVV10", "program": "dft", "energy_above_hull_meV_per_atom": 0, "magnetic_order": "none"}, "notes_on_the_results": {"notes": ["The least direct gap is only 0.82 eV in r²SCAN+rVV10, whose gaps are usually too narrow, so the electronic permittivity and the figures that grow with it may be too large. In our tests r²SCAN's ε∞ was 7% above measurement in GaAs, but 29% in Cu₂O, whose band edge has d states.", "Of the 7.78 that the ions add to the mean permittivity, 1.66 comes from the vibration at 164 cm⁻¹ (kinetic energy 62% As and 28% Sr), 1.46 from that at 113 cm⁻¹ (40% As, 36% Ba and 18% Zn) and 0.64 from that at 158 cm⁻¹ (53% As and 44% Sr). The lowest vibration that adds 0.1 or more is at 71 cm⁻¹ (37% Zn, 33% Ba and 23% As), and adds 0.24. The polar vibrations' mean frequency, weighted by what each adds and taken over inverse squares, is 120 cm⁻¹.", "The lowest optical vibration's kinetic energy is 80% Ba and 16% As, and the highest one's 55% As, 25% Zn and 19% Sr.", "The remaining notes are on the crystal's structure and ground state.", "At its size, the gap in r²SCAN+rVV10 is typically 20 to 40% too narrow, by our tests, and can be under half the real one."]}, "run_times": {"this_property": ["r²SCAN+rVV10 finite-difference Γ-point phonons with their ground state (10 atoms, 80 k-points): 93 s on 16 vCPUs (AMD EPYC).", "r²SCAN DFPT permittivity and Born charges with their ground state (10 atoms, 80 k-points, 640-point k-mesh for the density and further k-points of its own for the field's response): 2.4 min on 16 vCPUs (AMD EPYC).", "Together these used 63 vCPU-minutes."]}}